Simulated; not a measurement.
{"formula": "NiV2O6", "space_group": "C2/m", "property": "magnetic ground state among collinear orders", "method": {"name": "r²SCAN+U (U = 2.4 eV on Ni and 1 eV on V)", "program": "dft", "known_error": "On oxides and halides with a U in our tests, it told rightly whether a magnet has a net moment or is an antiferromagnet in 158 of 184, missed measured ordered moments by 0.3 μB on average, and gave an order to 10 of 11 that really have none. Its competing phases and elements may have used one too. Put on one zero, their energies agreed within 0.13 meV per atom in nine of ten, but about one magnetic run in fifty ended in another state."}, "notes": ["The moments are spins alone, and a site's is that within a sphere whose radius is about 0.4 of its atom's shortest bond.", "A label such as O3 counts that element's sites, in the structure's order.", "In our tests on oxides of divalent Mn or Ni, the gap in r²SCAN with a U was mostly too narrow, by up to 1.8 eV."], "caution": "Some of these results are doubtful; see the notes after them.", "values": {"magnetic_order": "antiferromagnetic", "kind_of_order_is_decided_in_this_method": false, "net_moment_μB_per_formula_unit": 0.0, "site_moments_μB": {"Ni": [1.69, -1.69], "V": [0.04, -0.04], "O3": [0.04, -0.04]}, "list_of_orders": [{"order": "the ground state's order (spins opposed in none of the Ni–Ni pairs at 3.42 Å, none at 4.95 Å and all at 6.72 Å)", "energy_meV_per_magnetic_atom": -0.4}, {"order": "parallel spins", "energy_meV_per_magnetic_atom": 0}, {"order": "spins opposed in none of the Ni–Ni pairs at 3.42 Å, all at 4.95 Å and all at 6.72 Å", "energy_meV_per_magnetic_atom": 0.4}, {"order": "spins opposed in none of the Ni–Ni pairs at 3.42 Å, all at 4.95 Å and none at 6.72 Å", "energy_meV_per_magnetic_atom": 0.8}, {"order": "spins opposed in all of the Ni–Ni pairs at 3.42 Å, half at 4.95 Å and all at 6.72 Å", "energy_meV_per_magnetic_atom": 2.5}]}, "structure": {"cell": {"a": 9.295, "b": 3.416, "c": 6.719, "beta": 111.31}, "sites": [["Ni", "2a", 0, 0, 0], ["V", "4i", 0.1959, 0, 0.663], ["O", "4i", 0.0415, 0, 0.7319], ["O", "4i", 0.31, 0, 0.437], ["O", "4i", 0.351, 0, 0.8896]], "relaxed_in": "r²SCAN+U (U = 2.4 eV on Ni and 1 eV on V)", "starting_structure": "a calculated one from the Open Quantum Materials Database"}, "ground_state": {"method": "r²SCAN+U", "program": "dft", "energy_above_hull_meV_per_atom": 11}, "notes_on_the_results": {"notes": ["By their coarse meshes of k-points, the list's energies can be several meV off.", "Another structure of this formula, a measured one (COD 2002496) in space group P-1, lies 11 meV per atom below the crystal.", "The magnetic order is undecided, since the lowest states are too close to rank with confidence. One of them has a net moment of 2.0 μB per formula unit, and the values are for another. Spins are parallel out to 4.95 Å, and opposed in all of the Ni–Ni pairs at 6.72 Å and in none at 6.83 Å. The spins form alternating (001) layers, 6.3 Å apart.", "This is the lowest state found from nine collinear starts. The list's distances and energies, per Ni, are from rougher runs with fewer k-points, on the structure relaxed from parallel spins. With the full k-points, and relaxed only where that promised a gain, this state lies 0.4 meV per Ni below parallel spins. Relaxing this order promised next to no gain, so its structure is the one to which the parallel start relaxed. The gap depends on the order: in r²SCAN+U and on the same k-points, another state, with a net moment of 2.0 μB per formula unit, has a gap that is 0.14 eV narrower. The list leaves out further states, from +1.0 up."]}}